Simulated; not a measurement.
{"title": "A matched pair for the selective deposition of HfO₂: Hf(NMe₂)₄, with pyridine as the inhibitor, on TiSi₂(001) and on HfO₂", "precursor": "Hf(NMe₂)₄ [tetrakis(dimethylamido)hafnium]", "inhibitor": "pyridine", "co-reactant": "H₂O [water]", "series": ["Selective deposition: Hf(NMe₂)₄ [tetrakis(dimethylamido)hafnium], after pyridine, on two surfaces. The first is each member in turn, and the second is amorphous HfO₂ with 6.7 OH per nm²", "Selective deposition: Hf(NMe₂)₄ [tetrakis(dimethylamido)hafnium], after each inhibitor, on two surfaces. The first is bare C54-TiSi₂(001), and the second is amorphous HfO₂ with 6.7 OH per nm²"], "method": "Plane-wave PAW DFT, on periodic slabs. Learned potentials quenched any glass and proposed the poses and paths, and r²SCAN+rVV10 refined the lowest, so it gives the structures, bond lengths and charges. The other functionals' energies are single points on those structures, with hybrids only where the slab has a gap. A lower pose or path may exist, and only a few sorts of first reaction were searched. On a layer those were up to three sorts at what is left of the surface, and one attack on the inhibitor.", "known_errors": "Such calculations failed our test of whether they predict a measured selectivity. A kinetic rule, which we fixed beforehand, turned their energies into a call of growth on one surface, on the other, or with no selectivity. It was right for 22 of 50 published cases (44%), where always saying “no selectivity” is right for 25. Of the 25 selective cases it got 6 and had 3 backwards, and it called 9 of the other 25 selective. Where all the functionals agreed it was right for 19 of 38. On 24 further cases it got 11, as does that same guess. This tests the slabs, the energies and that rule together, and says nothing of any one energy's accuracy. The simpler comparisons of rates that are given here weren't tested themselves, and neither they nor the methods' agreement should be read as a forecast of whether or where a film grows. Each surface is one small, ideal patch, which is taken to stay as it is. A rate is that of the most reactive site that was found, however scarce, so a face with few such sites can seem as reactive as one with many. Steps, grain boundaries, dirt, later reactions, the precursor's decomposition in the gas and the growth of nuclei are left out, so a ratio of first steps' rates isn't a film's selectivity. This method's transition states missed our check against measurements: r²SCAN+rVV10 put 18 of 19, mostly of small molecules on silicon and metals, lower against the gas than experiments do, and was off by 0.38 eV on average (76% of their mean size, or 3.7 decades in a rate at 250 °C), and rev-vdW-DF2 by 0.30 eV (59%). A second check judged r²SCAN+rVV10's mean errors by pass marks that we fixed beforehand. Its measurements are mostly of small molecules, and its desorptions mostly of weakly bound ones, near 200 K. The 55 free-energy barriers to desorption from metals were 22% off, mostly too high, which passes, but is no better than guessing one value for all (rev-vdW-DF2 was 30% off, mostly too low, and misses). Without Au and Ag r²SCAN+rVV10's error is 32%, which would miss. The 31 on bare oxides and graphite were 18% off, which passes (rev-vdW-DF2 was 29% off, and misses). The 20 prefactors of desorption were 1.5 decades off, mostly too high, which only just passes, but is no better than guessing one value for all. The 16 free-energy barriers to a first reaction on metals were 26% off, mostly too low, which misses (rev-vdW-DF2 was 26% off, mostly too low, and misses). The 14 free-energy barriers to a layer's decomposition on metals were 51% off, mostly too high, which misses, and is no better than guessing one value for all (rev-vdW-DF2 was 50% off, and misses). The worst was four times too high, in a perfect layer that left its fragments no free site, and 3 more layers gave no value. The 10 chances that a precursor reacts at a collision were 4.2 decades off, too high in 8, which misses, and is no better than guessing one value for all (rev-vdW-DF2 was 4.0 decades off, too high in 8, and misses). About half of those references are our estimates from the dose that saturates a face, whereas the calculation is for its best site. The 12 chances that H₂ or CH₄ reacts at a collision with a metal were 1.6 decades off, too high in 12, which passes (rev-vdW-DF2 was 1.0 decades off, too high in 10, and passes). The 43 full layers' densities were 27% off, which misses. On metals the outcome was right for 42 of 43 molecules that react on heating, and 18 of 27 that leave whole, which misses. Another 5 of its slowest cases hadn't ended. No rate was checked for a precursor of Mo, Ru or Hf, on a native oxide, or for any precursor on a layer. The TiSi₂(001) slab isn't in its lowest form. The values here count from the slab as it was prepared, unless they say otherwise. We didn't test whether a state has taken a lower form.", "definitions": "Energies are electronic ones, in eV, with no zero-point term. A binding energy, a top and a reaction energy count from the surface and the molecule apart, and are negative where they lie lower. A reaction's top is its highest saddle, or what stands in for one, and its products may lie higher still. Its barrier is that top above the whole molecule's bound state, as it's given. No barrier was searched between that state and the gas or a path's start, so the desorption barrier is taken as the binding's size. A reaction's values are those of the site where its path was followed, and its product may lie lower at another. A table of the fastest reaction's rates takes each method's own fastest at each temperature. But on a layer each reaction's way in from the gas was followed too, and gives the top where it's the harder step. A layer's loss counts from the intact layer, with any co-reactant apart. It's that of one of the better-held molecules, so a weaker one may go sooner, and the last ones later. A method that has no value for it is given r²SCAN+rVV10's in the fates. Those and the uptakes are a freshly dosed layer's, before any co-reactant. A star marks what is bound to the surface, and ·H a molecule or ligand that has taken up a hydrogen.", "rates": {"about": "Rates are by transition-state theory, from each named method's energies on r²SCAN+rVV10's structures, with a value for each temperature. The spread is the range of the methods' logarithms. rev-vdW-DF2 and optB88-vdW are close kin, so their agreement shows little. Gases are ideal, with their translation, rigid rotation, symmetry number and spin. Calculated vibrations are r²SCAN+rVV10's harmonic ones, of the whole molecule and of the surface's light atoms that it engages. A small imaginary one counts as real, and any under 50 cm⁻¹ is raised to that. Estimated vibrations come from a rule of ours, which turns a gas's rigid motions into soft vibrations and is fitted to calculated ones, so their prefactors are only typical ones. On 919 calculated states, most of them outside that fit, it misses the free energy's thermal part by 12% on average (about 13-fold in a rate at 280 °C), and by far more with bulky ligands, so it's shifted to match a like calculated state where there is one. For a bulky precursor that is bonded or reacting on an insulator's layer, that shift instead comes from fits of ours to how tightly its structure is held, made on about 4,000 calculated states. With each face left out in turn, they miss those states' thermal part by 5% on average (about threefold in a rate at 250 °C). They're less sure in the most crowded states, and at a top that is no saddle. On a conductor's layer the same fits are used, and are less sure, since they were made on insulators. They're corrected there by half of their mean miss on the clean face, for that precursor or else for others. Every site is taken to cover 0.2 nm², to match the calculated one, to ignore its neighbours and to trap each molecule that strikes it while it's empty. Desorption follows from that by detailed balance. “At once” marks a constant over kT/h, about 10¹³ s⁻¹, where this theory fails and no spread is given. A reaction's rate is how fast an unreacted site is converted for good, if that were its only reaction. A product can fall back until its by-product leaves, or until a further step uses it up, which is assumed to take a second. Only the time that a site spends unreacted is counted, so a rate can exceed that step's. A layer's group that leaves as a molecule counts as lost only once it's in the gas. An H atom that splits off an arriving molecule on a metal is assumed not to return. The rate includes the wait for a molecule, so it can't exceed the collisions, and methods that all reach that limit may still differ on the barrier. Tunnelling, other conformers and a weakly bound molecule's free gliding are left out, so the spread isn't the whole error. These are single steps on an ideal face, and not rates of growth.", "celsius": [150, 250, 350], "pressures_Pa": {"precursor": 10, "inhibitor": 100, "co-reactant": 100}}, "surfaces": {"TiSi₂(001)": {"is": "bare C54-TiSi₂(001)", "note": "This four-layer slab takes a slight (2×1) distortion, which is calculated and not a measured one.", "work_function_eV": {"r²SCAN+rVV10": 3.84}}, "HfO₂": {"is": "amorphous HfO₂ with 6.7 OH per nm²", "note": "This is one patch of 1.2 nm² of one glass, whose sites differ from each other and from other patches'.", "slab's_band_edges_from_the_vacuum_eV": {"r²SCAN+rVV10": {"highest_filled": -5.69, "lowest_empty": -1.4}, "HSE06-D3(BJ)": {"highest_filled": -6.39, "lowest_empty": -1.07}}}}, "precursor_on_the_clean_surfaces": {"TiSi₂(001)": {"cell": "1.57 nm², 96 atoms before the gas, 3×3 k-points and 510 eV", "whole_molecule": {"held_by": "2 bonds between its N and the face's Ti and 2 bonds between its Hf and the face's Si", "shortest_distances_Å": {"its N to the face's Ti": 2.12, "its Hf to the face's Si": 2.86}, "its_most_stretched_bond": "Hf–N, by 15%", "bader_charge_of_the_bound_molecule_e": -0.24, "binding_energy_eV": {"r²SCAN+rVV10": -3.48, "rev-vdW-DF2": -3.19, "optB88-vdW": -3.33, "spread": "0.29 eV (8%)"}, "vibrations": "calculated", "desorption": {"log10_rate_constant_per_second": {"r²SCAN+rVV10": [-16.4, -8.7, -3.6], "rev-vdW-DF2": [-13.1, -6.0, -1.3], "optB88-vdW": [-14.8, -7.4, -2.4], "spread": [3.3, 2.7, 2.3]}}}, "fastest_reaction_by_r²SCAN+rVV10_at_250_C": {"equation": "Hf(NMe₂)₄ → C₈H₂₃HfN₄* + H*, by C–H scission", "doubts": ["Some of these results are doubtful; see the notes after them."], "sort": "scission of one of its C–H bonds", "lengths_at_its_top_Å": {"C–H, parting": 1.62}, "bader_charge_of_the_gas's_atoms_at_its_end_e": -1.29, "reaction_energy_eV": {"r²SCAN+rVV10": -2.76, "rev-vdW-DF2": -2.57, "optB88-vdW": -2.61, "spread": "0.19 eV (7%)"}, "vibrations": "calculated", "notes_on_the_results": {"doubts": ["By r²SCAN+rVV10 at 250 °C its H could return within a second, so its rate holds only if that H is carried off.", "Its reaction energy is that of a lower form of the product, to which no way was calculated."]}}, "other_reactions": [{"equation": "Hf(NMe₂)₄ → Hf(NMe₂)₃* + NMe₂*", "doubts": ["Some of these results are doubtful; see the notes after them."], "r²SCAN+rVV10": {"reaction_energy_eV": -3.54}, "notes_on_the_results": {"doubts": ["At 250 °C its product mostly falls back.", "Its reaction energy is that of a lower form of the product, to which no way was calculated."]}}]}, "HfO₂": {"cell": "1.19 nm², 105 atoms before the gas, 1×1 k-points and 540 eV", "doubts": ["Some of these results are doubtful; see the notes after them."], "whole_molecule": {"held_by": "1 bond between its Hf and the face's O, 1 bond between its N and the face's Hf and 1 hydrogen bond between its N and the face's H", "shortest_distances_Å": {"its Hf to the face's O": 2.13, "its N to the face's Hf": 2.33, "its N to the face's H": 1.88}, "its_most_stretched_bond": "Hf–N, by 11%", "bader_charge_of_the_bound_molecule_e": 0.07, "binding_energy_eV": {"r²SCAN+rVV10": -2.19, "rev-vdW-DF2": -1.83, "optB88-vdW": -2.14, "HSE06-D3(BJ)": -2.18, "ωB97M-V": -2.24, "spread": "0.41 eV (19%)"}, "vibrations": "calculated", "desorption": {"log10_rate_constant_per_second": {"r²SCAN+rVV10": [-2.5, 2.2, 5.5], "rev-vdW-DF2": [1.7, 5.7, 8.3], "optB88-vdW": [-1.9, 2.7, 5.9], "HSE06-D3(BJ)": [-2.4, 2.3, 5.5], "ωB97M-V": [-3.2, 1.7, 5.0], "spread": [4.9, 4.0, 3.3]}}}, "fastest_reaction_by_r²SCAN+rVV10_at_250_C": {"equation": "O–H* + Hf(NMe₂)₄ → O–Hf(NMe₂)₃* + HNMe₂", "doubts": ["Some of these results are doubtful; see the notes after them."], "sort": "exchange of its NMe₂ with the face's O–H", "lengths_at_its_top_Å": {"O–H, parting": 1.1, "H–N, forming": 1.5, "Hf–O, forming": 2.56}, "desorption_barrier_of_the_by_product_eV": {"r²SCAN+rVV10": 1.08, "rev-vdW-DF2": 0.94, "optB88-vdW": 1.08, "HSE06-D3(BJ)": 0.92, "ωB97M-V": 1.17, "spread": "0.25 eV (23%)"}, "vibrations": "calculated and estimated", "notes_on_the_results": {"doubts": ["Another proposed path, which might be lower, came to nothing in DFT."]}}, "other_reactions": [{"equation": "Hf(NMe₂)₄ → HfC₈H₂₄N₄(H)*, with what it took from the face in brackets", "no_result": "DFT followed it, but its top, its product or its rate was unsound, so its values are left out. As calculated it wasn't clearly faster than those that are given, though it might be."}, {"equation": "Hf(NMe₂)₄ → Hf(NMe₂)₃* + NMe₂*", "no_result": "DFT followed it, but its top, its product or its rate was unsound, so its values are left out. As calculated it wasn't clearly faster than those that are given, though it might be."}], "notes_on_the_results": {"doubts": ["The face has rearranged under the bound molecule, in that 1 of its Hf–O bonds parted. The binding includes that, and no barrier to it was searched for."]}}}, "inhibitor_on_the_clean_surfaces": {"TiSi₂(001)": {"cell": "1.57 nm², 96 atoms before the gas, 3×3 k-points and 510 eV", "whole_molecule": {"held_by": "1 bond between its C and the face's Si, 1 bond between its N and the face's Si, 1 bond between its N and the face's Ti and 1 bond between its C and the face's Ti", "shortest_distances_Å": {"its C to the face's Si": 1.97, "its N to the face's Si": 1.95, "its N to the face's Ti": 2.29}, "its_most_stretched_bond": "C–N, by 12%", "bader_charge_of_the_bound_molecule_e": -1.46, "binding_energy_eV": {"r²SCAN+rVV10": -1.53, "rev-vdW-DF2": -1.46, "optB88-vdW": -1.42, "spread": "0.11 eV (7%)"}, "vibrations": "calculated", "desorption": {"log10_prefactor_per_second_at_250_C": 18.0, "log10_rate_constant_per_second": {"r²SCAN+rVV10": [0.2, 3.6, 5.9], "rev-vdW-DF2": [1.0, 4.3, 6.4], "optB88-vdW": [1.5, 4.6, 6.8], "spread": [1.3, 1.0, 0.9]}}}, "fastest_reaction_by_r²SCAN+rVV10_at_250_C": {"equation": "pyridine → C₅H₄N* + H*, by C–H scission", "doubts": ["Some of these results are doubtful; see the notes after them."], "sort": "scission of one of its C–H bonds", "lengths_at_its_top_Å": {"C–H, parting": 1.37}, "bader_charge_of_the_gas's_atoms_at_its_end_e": -1.54, "reaction_energy_eV": {"r²SCAN+rVV10": -1.63, "rev-vdW-DF2": -1.55, "optB88-vdW": -1.56, "spread": "0.08 eV (5%)"}, "vibrations": "calculated", "log10_prefactor_per_second_at_250_C": 13.3, "notes_on_the_results": {"doubts": ["By r²SCAN+rVV10 at 250 °C its H could return within a second, so its rate holds only if that H is carried off."]}}}, "HfO₂": {"cell": "1.19 nm², 105 atoms before the gas, 1×1 k-points and 540 eV", "whole_molecule": {"held_by": "1 bond between its N and the face's Hf", "shortest_distances_Å": {"its N to the face's Hf": 2.52}, "bader_charge_of_the_bound_molecule_e": 0.04, "binding_energy_eV": {"r²SCAN+rVV10": -1.37, "rev-vdW-DF2": -1.19, "optB88-vdW": -1.4, "HSE06-D3(BJ)": -1.48, "ωB97M-V": -1.47, "spread": "0.29 eV (21%)"}, "vibrations": "calculated", "desorption": {"log10_prefactor_per_second_at_250_C": 17.0, "log10_rate_constant_per_second": {"r²SCAN+rVV10": [2.2, 5.1, 7.0], "rev-vdW-DF2": [4.3, 6.8, 8.4], "optB88-vdW": [4.7, 6.7], "HSE06-D3(BJ)": [0.9, 4.0, 6.1], "ωB97M-V": [1.0, 4.1, 6.2]}}}, "reactions": "None was found, of the sorts that are searched."}}, "inhibitor_layers": {"TiSi₂(001)": {"form": "a layer of C₅H₄N and H from pyridine, held by C–Si and N–Ti bonds (pyridine → C₅H₄N* + H*)", "molecules_in_the_cell": 6, "molecules_per_nm2": 3.8, "height_Å": 5.2, "bonds_to_the_face": {"C–Si": {"for_each_molecule": 1.0, "mean_Å": 1.9}, "N–Ti": {"for_each_molecule": 1.0, "mean_Å": 2.18}}, "share_of_the_face_hidden_from_above": 0.89, "widest_opening_from_above_Å": 1.7, "widest_opening_with_one_missing_Å": 2.8, "energy_of_adding_the_first_eV": {"r²SCAN+rVV10": -1.58, "rev-vdW-DF2": -1.39, "optB88-vdW": -1.5, "spread": "0.19 eV (12%)"}, "loss_by_H₂O": {"equation": "C₅H₄N* + H₂O → pyridine + OH*", "doubts": ["Some of these results are doubtful; see the notes after them."], "reaction_energy_with_the_by_product_in_the_gas_eV": {"r²SCAN+rVV10": -0.09, "rev-vdW-DF2": -0.25, "optB88-vdW": -0.14, "spread": "0.16 eV"}, "vibrations": "calculated", "log10_rate_per_molecule_per_second": {"r²SCAN+rVV10": [-1.2, -0.5, 0.0], "rev-vdW-DF2": [-0.6, 0.0, 0.4], "optB88-vdW": [-0.9, 0.0, 0.4], "spread": [0.6, 0.5, 0.4]}, "notes_on_the_results": {"doubts": ["The layer is crowded, in that its weakest molecule gains 0.8 eV less than a lone one in r²SCAN+rVV10. Any one molecule's loss can relieve that, so a fast loss may only thin the layer."]}}}, "HfO₂": {"form": "a layer of whole pyridine molecules (pyridine → pyridine*)", "doubts": ["Some of these results are doubtful; see the notes after them."], "molecules_in_the_cell": 2, "molecules_per_nm2": 1.7, "height_Å": 3.2, "bonds_to_the_face": {"N–Hf": {"for_each_molecule": 1.0, "mean_Å": 2.47}}, "share_of_the_face_hidden_from_above": 0.38, "widest_opening_from_above_Å": 7.4, "widest_opening_with_one_missing_Å": 9.1, "face's_protons_left_in_the_cell": {"O–H": 8}, "energy_of_adding_the_first_eV": {"r²SCAN+rVV10": -1.37, "rev-vdW-DF2": -1.19, "optB88-vdW": -1.4, "HSE06-D3(BJ)": -1.48, "ωB97M-V": -1.47, "spread": "0.29 eV (21%)"}, "notes_on_the_results": {"doubts": ["By r²SCAN+rVV10 this form wouldn't be taken up in 100 s at 100 Pa and then stay for a second, between 100 and 300 °C, so the layer may not form.", "The layer that we call full hides 38% of the face, not counting the face's own groups, and has an opening 7.4 Å wide. One more molecule can be added, and only our criterion on its energy stops the layer there."]}}}, "precursor_on_a_full_layer": {"TiSi₂(001)": {"cell": "1.57 nm², with 162 atoms in the slab and its layer, 2×2 k-points and a cutoff of 510 eV", "whole_molecule": {"held_by": "no bond or hydrogen bond, going by distances", "shortest_distances_Å": {"its C to an inhibitor's H": 2.48}, "height_of_its_Hf_above_the_undisturbed_layer's_highest_heavy_atom_Å": 2.4, "bader_charge_of_the_bound_molecule_e": 0.0, "binding_energy_eV": {"r²SCAN+rVV10": -0.74, "rev-vdW-DF2": -0.6, "optB88-vdW": -0.93, "spread": "0.33 eV (45%)"}, "vibrations": "estimated", "desorption": {"log10_prefactor_per_second_at_250_C": 19.1, "log10_rate_constant_per_second": {"r²SCAN+rVV10": [11.6, 13.0, "at once"], "rev-vdW-DF2": ["at once", "at once", "at once"], "optB88-vdW": [9.4, 11.3, 12.5]}}}, "fastest_reaction_by_r²SCAN+rVV10_at_250_C": {"equation": "Hf(NMe₂)₄ → C₈H₂₃HfN₄* + H*, by C–H scission", "doubts": ["Some of these results are doubtful; see the notes after them."], "sort": "scission of one of its C–H bonds", "lengths_at_its_top_Å": {"C–H, parting": 2.14}, "reaction_energy_eV": {"r²SCAN+rVV10": 0.76, "rev-vdW-DF2": 0.88, "optB88-vdW": 0.55, "spread": "0.33 eV (43%)"}, "vibrations": "estimated", "log10_prefactor_per_second_at_250_C": 11.4, "notes_on_the_results": {"doubts": ["By r²SCAN+rVV10 at 250 °C its H could return within a second, so its rate holds only if that H is carried off.", "Other bonds changed too, or an inhibitor was pushed up, and the energies include that."]}}, "other_reactions": [{"equation": "Hf(NMe₂)₄ → Hf(NMe₂)₃* + NMe₂*", "doubts": ["Some of these results are doubtful; see the notes after them."], "r²SCAN+rVV10": {"reaction_energy_eV": 0.9}, "notes_on_the_results": {"doubts": ["Its saddle wasn't followed down to the reactants and the products.", "The search moved inhibitors by up to 1.9 Å across the face, and the energies include that. No barrier to those moves was calculated, so the layer may block more than this shows.", "Other bonds changed too, or an inhibitor was pushed up, and the energies include that."]}}]}, "HfO₂": "It wasn't calculated, since this layer isn't shown to stay at any of these temperatures, by any of the methods."}, "precursor_on_a_layer_with_one_molecule_missing": {"TiSi₂(001)": {"cell": "1.57 nm², with 151 atoms in the slab and its layer, 2×2 k-points and a cutoff of 510 eV", "not_searched": ["The products of an attack at the N that anchors the inhibitor, with a ligand going to the face's Ti didn't keep their bonds as DFT relaxed them."], "whole_molecule": {"held_by": "no bond or hydrogen bond, going by distances", "shortest_distances_Å": {"its H to the face's Ti": 3.08}, "height_of_its_Hf_above_the_undisturbed_layer's_highest_heavy_atom_Å": 2.1, "bader_charge_of_the_bound_molecule_e": 0.0, "binding_energy_eV": {"r²SCAN+rVV10": -0.95, "rev-vdW-DF2": -0.83, "optB88-vdW": -1.17, "spread": "0.34 eV (36%)"}, "vibrations": "estimated", "desorption": {"log10_prefactor_per_second_at_250_C": 19.1, "log10_rate_constant_per_second": {"r²SCAN+rVV10": [9.1, 11.0, 12.3], "rev-vdW-DF2": [10.5, 12.2, "at once"], "optB88-vdW": [6.5, 8.9, 10.6], "spread": [4.0, 3.3, null]}}}, "other_reactions": [{"equation": "Hf(NMe₂)₄ → Hf(NMe₂)₃* + NMe₂*", "doubts": ["Some of these results are doubtful; see the notes after them."], "r²SCAN+rVV10": {"reaction_energy_eV": 0.78}, "notes_on_the_results": {"doubts": ["Its saddle wasn't followed down to the reactants and the products.", "The search moved inhibitors by up to 1.9 Å across the face, and the energies include that. No barrier to those moves was calculated, so the layer may block more than this shows.", "Other bonds changed too, or an inhibitor was pushed up, and the energies include that."]}}]}, "HfO₂": "It wasn't calculated, since this layer isn't shown to stay at any of these temperatures, by any of the methods."}, "comparison": {"about": "These are calculated steps on ideal slabs, and no forecast of whether or where a film grows, even where the methods agree. A rule that we built on such steps called 22 of 50 published cases of selective deposition rightly (44%), where always saying “no selectivity” gets 25. What follows comes from the same states as the rates above. The precursor's uptake is how often an empty site gains it for at least a second. Where the bound molecule stays that long, every collision is assumed to count, less any that a calculated saddle before that state turns back. Otherwise it's the collisions times the chance of its likeliest reaction that leaves its central atom there. It has a range where a product can fall back or carry that atom off, or where the whole molecule, if it ignored its neighbours, would fill most sites but leaves within a second, as the further step that uses that state up takes a second or no time. Where r²SCAN+rVV10 has a by-product leave within that second, its calculated exit is the further step, and gives no range. By our own criterion the inhibitor stays where a lone molecule takes the layer's form within 100 s at 100 Pa, and then can't return to the gas within a second. A form that loses an H to a metal, or an acidic one to a bare metallic nitride's N or a metal's adsorbed O (whose hop to the metal is assumed), stays instead unless it's over 0.2 eV uphill in free energy, with that H adsorbed or gone as H₂ at 0.1 Pa, and always where we lack the H's energy. The layer is then taken to be complete, unless heat removes one of its molecules, or takes one over the top of a scission on a metal (other than a β hydrogen's), within a second, which may only thin it, and the precursor then has no rate. Nor has it where a form that wouldn't last crosses such a top, or loses one of two fragments other than H, sooner than it returns to the gas. Otherwise, where no form stays the surface is taken to be clean, though a few molecules may still break there, and where only another form does, whose layer wasn't calculated, the precursor has no rate. A layer is full by our own cut-off on what a further molecule gains, and a missing molecule's site is as it was before the inhibitor came. Further bonds, cross-links and reactions of a molecule's leftover ligands are left out, and only a few sorts of loss were searched. A form that has given off a by-product is assumed not to return, though on a hydroxylated oxide it might, by taking a neighbouring OH's proton.", "the_inhibitor's_fate": {"TiSi₂(001)": {"note": "These leave out its decomposition, which has no calculated rate.", "r²SCAN+rVV10": ["stays but may not fill its layer", "stays but may not fill its layer", "stays but may not fill its layer"], "rev-vdW-DF2": ["stays but may not fill its layer", "stays but may not fill its layer", "stays but may not fill its layer"], "optB88-vdW": ["stays but may not fill its layer", "stays but may not fill its layer", "stays but may not fill its layer"]}, "HfO₂": {"r²SCAN+rVV10": ["doesn't stay", "doesn't stay", "doesn't stay"], "rev-vdW-DF2": ["doesn't stay", "doesn't stay", "doesn't stay"], "optB88-vdW": ["doesn't stay", "doesn't stay", "doesn't stay"], "HSE06-D3(BJ)": ["doesn't stay", "doesn't stay", "doesn't stay"], "ωB97M-V": ["doesn't stay", "doesn't stay", "doesn't stay"]}}, "log10_of_the_precursor's_uptake_on_TiSi₂(001)_over_that_on_HfO₂": {"without the inhibitor": {"r²SCAN+rVV10": [0.0, 0.0, 0.0], "rev-vdW-DF2": [0.0, 0.0, 0.2], "optB88-vdW": [0.0, 0.0, 0.0], "spread": [0.0, 0.0, 0.2]}}, "at_250_C": {"the inhibitor": "By r²SCAN+rVV10, on TiSi₂(001) the inhibitor stays but may not fill its layer, and on HfO₂ it doesn't stay. On TiSi₂(001) the layer's form lasts only if the H that it loses is carried off. On TiSi₂(001) H₂O removes a better-held molecule of the layer in about 10^0 s (C₅H₄N* + H₂O → pyridine + OH*, -0.1 eV), which may only thin it, as it's crowded. What that leaves can differ from the calculated gap. On TiSi₂(001) the full layer's free energy is about 0.5 eV a cell above that of 5 of its 6 molecules, so it may not fill. On TiSi₂(001) no rate is given for the layer's loss by heat.", "without the inhibitor": "By r²SCAN+rVV10, on TiSi₂(001) the precursor binds by 3.5 eV and stays, and is assumed to be taken up at every collision, which is an upper limit, as any barrier on its way in is left out. On HfO₂ the precursor is taken up by reacting (O–H* + Hf(NMe₂)₄ → O–Hf(NMe₂)₃* + HNMe₂), at about 10^4 s⁻¹. Its calculated uptake is within tenfold on the two by all 3 methods. It's over 1 s⁻¹ on both by all 3 methods."}}}